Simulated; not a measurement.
{"formula": "NaSi", "space_group": "C2/c", "property": "lattice thermal conductivity", "of": {"temperature_K": 300}, "method": {"name": "the phonons' Boltzmann equation with three-phonon, four-phonon and isotope scattering, and wave-like tunnelling between branches, on forces from r²SCAN", "program": "The DFT code, phono3py 4.13 and FourPhonon 1.3, with our own scripts for the force constants", "known_error": "In our test of r²SCAN near 300 K on 7 crystals with such strongly damped phonons, it was typically a factor of 1.4 from the measured value, and mostly too low."}, "notes": ["The conductivity is a mean over directions, for the perfect lattice as it is at 0 K, whether or not that survives to this temperature.", "The force constants were fitted to the forces in 86 randomly displaced supercells, with Born charges found by perturbation theory with r²SCAN.", "The strongest bonds set the cubic forces' share, which says little of a loosely held atom.", "The carriers' medians are weighted by the heat that each mode carries, and that of the free path needn't be the product of the other two. These medians follow whichever modes still carry the heat, so more scattering can raise them.", "Branches are counted from the lowest at each wavevector.", "The phonons' mesh has 450 wavevectors, and a listed mode's share of the heat is that of all its equivalent wavevectors together. The modes nearest Γ also stand for the longer waves that the mesh misses, so their shares, and those of the lowest frequencies, depend on the mesh. The four-phonon rates are sampled at random, so the lifetime and share of a mode that is scattered mostly that way can be far off.", "Tunnelling between branches is in the conductivity, and is left out of the shares of the heat and of the medians.", "An element's sites are numbered in the order in which the structure lists them.", "Wavevectors q are in the reciprocal axes of the conventional cell.", "The remaining notes are on the crystal's structure and ground state.", "The gap in r²SCAN is typically 20 to 30% too narrow, by our tests."], "caution": "Some of these results are doubtful; see the notes after them.", "values": {"conductivity_W_per_m_K": 0.73, "conductivity_by_axis_W_per_m_K": {"a": 0.74, "b": 0.6, "c": 0.71}, "principal_conductivities_W_per_m_K": [0.6, 0.66, 0.93], "isotopically_pure_conductivity_W_per_m_K": 0.73, "conductivity_in_100_nm_grains_W_per_m_K": 0.68, "conductivity_by_axis_within_one_100_nm_grain_W_per_m_K": {"a": 0.69, "b": 0.57, "c": 0.67}, "frequency_below_which_heat_is_carried_in_100_nm_grains_cm-1": {"50%": 42, "90%": 137}, "percent_of_heat_by_the_lowest_three_branches_in_100_nm_grains": 65, "lattice_thermal_diffusivity_mm2_per_s": 0.46, "isochoric_heat_capacity_MJ_per_m3_K": 1.6, "heat_carriers": {"median_free_path_nm": 6.2, "median_speed_km_per_s": 2.3, "median_lifetime_ps": 2.4, "percent_of_heat_capacity_that_carries_half_the_heat": 0.55}, "frequency_below_which_heat_is_carried_cm-1": {"50%": 38, "90%": 131}, "percent_of_heat_by_frequency_cm-1": {"0 to 20": 14, "20 to 40": 38, "40 to 60": 17, "60 to 80": 8, "80 to 100": 6, "100 to 120": 5, "120 to 140": 4, "140 to 160": 3, "over 160": 5}, "percent_of_heat_by_branch": {"1": 18, "2": 29, "3": 22, "4": 3, "5": 3, "6": 1, "7 to 48": 24}, "modes_that_carry_the_most_heat": [{"branch": 2, "at": "q = (1/5, 0, −1/5)", "equivalent_wavevectors": 2, "frequency_cm-1": 20, "speed_km_per_s": 3.9, "lifetime_ps": 12, "percent_of_heat": 4.0}, {"branch": 2, "at": "q = (1/5, 1/9, −1/5)", "equivalent_wavevectors": 4, "frequency_cm-1": 26, "speed_km_per_s": 3.6, "lifetime_ps": 6.4, "percent_of_heat": 3.1}, {"branch": 3, "at": "q = (0, 0, 1/5)", "equivalent_wavevectors": 2, "frequency_cm-1": 33, "speed_km_per_s": 4.7, "lifetime_ps": 5.9, "percent_of_heat": 3.0}, {"branch": 3, "at": "q = (1/5, 1/9, 0)", "equivalent_wavevectors": 4, "frequency_cm-1": 42, "speed_km_per_s": 4.8, "lifetime_ps": 3.4, "percent_of_heat": 2.9}, {"branch": 3, "at": "q = (1/5, 0, −1/5)", "equivalent_wavevectors": 2, "frequency_cm-1": 29, "speed_km_per_s": 4.3, "lifetime_ps": 5.9, "percent_of_heat": 2.5}, {"branch": 3, "at": "q = (1/5, 0, 0)", "equivalent_wavevectors": 2, "frequency_cm-1": 34, "speed_km_per_s": 5.1, "lifetime_ps": 4.1, "percent_of_heat": 2.4}, {"branch": 3, "at": "q = (0, 1/9, 0)", "equivalent_wavevectors": 2, "frequency_cm-1": 22, "speed_km_per_s": 3.7, "lifetime_ps": 7.8, "percent_of_heat": 2.2}, {"branch": 2, "at": "q = (0, 1/9, 0)", "equivalent_wavevectors": 2, "frequency_cm-1": 18, "speed_km_per_s": 2.9, "lifetime_ps": 12, "percent_of_heat": 2.2}], "heat_capacity_weighted_anharmonic_linewidth_percent_of_frequency": 7.7, "cubic_forces_at_classical_thermal_displacements_percent_of_harmonic": 23, "four_phonon_percent_of_heat_carrying_phonons_scattering": 22, "tunnelling_percent_of_conductivity": 45}, "structure": {"cell": {"a": 12.096, "b": 6.43, "c": 11.062, "beta": 118.26}, "sites": [["Na", "8f", 0.1348, 0.0907, 0.4563], ["Na", "8f", 0.1455, 0.3358, 0.1439], ["Si", "8f", 0.0644, 0.1973, 0.6912], ["Si", "8f", 0.0951, 0.4557, 0.8583]], "relaxed_in": "r²SCAN", "starting_structure": "a measured one from the Crystallography Open Database"}, "ground_state": {"method": "r²SCAN", "program": "dft", "energy_above_hull_meV_per_atom": 0, "magnetic_order": "none"}, "notes_on_the_results": {"notes": ["The direction of the lowest principal value lies along b.", "The conductivity would be 18% higher without four-phonon scattering, and unchanged in the relaxation-time approximation.", "Our own correction for the longest sound waves, which phono3py's mesh samples poorly, gives 9% of the conductivity.", "The grains' walls are taken to scatter every phonon. The conductivity in grains includes 0.33 W/(m K) of tunnelling, which was calculated again with the walls' scattering added to the modes' widths. The values by axis within one grain include tunnelling.", "Tunnelling isn't calculated again for the mean values without four-phonon scattering and with one isotope of each element, but is held at 0.33 W/(m K).", "By the fitted force constants, the lowest optical mode at Γ is 60 cm⁻¹, with 72% of its kinetic energy on Na (44% on Na2 and 28% on Na1) and 28% on Si (18% on Si2 and 10% on Si1); and the lowest mode of the waves that double the cell, at the zone-boundary point q = (1, 0, 0), is 10 cm⁻¹, with 56% of its kinetic energy on Si (29% on Si2 and 27% on Si1) and 44% on Na (29% on Na1 and 15% on Na2). Under 40 cm⁻¹ the fit can be off by tens of cm⁻¹, and can hide a weak instability. A mode can be low because its atoms are heavy, so these shares needn't show which atom is held most loosely.", "At 300 K its phonons are strongly damped. Heat then also shifts their frequencies, which is left out, and can change the value by a third or more.", "In its harmonic spectrum, by frozen waves, a mode at Γ or on the zone's boundary is too soft, beside the calculation's noise, to be sure of its frequency or that it's real."]}, "run_times": {"this_property": ["Drawing of randomly displaced supercells: 1 s on 4 vCPUs (Intel Xeon).", "r²SCAN single point, 11 runs: from 5 s (48 atoms, 6 k-points) to 27 s (48 atoms, 24 k-points) on 16 vCPUs (AMD EPYC), summing to 2.7 min.", "r²SCAN single point, 10 runs: from 3 s to 3 s (both of those: 80 atoms, 6 k-points) on one H100 GPU, summing to 29 s.", "r²SCAN single point, 69 runs: from 10 s (48 atoms, 6 k-points) to 2.0 min (80 atoms, 6 k-points) on 4 vCPUs, summing to 37 min.", "r²SCAN DFPT permittivity and Born charges with their ground state (16 atoms, 48 k-points, further k-points of its own for the field's response): 62 s on 16 vCPUs (AMD EPYC).", "phono3py and FourPhonon, phonon Boltzmann transport with three-phonon scattering and randomly sampled four-phonon processes, after a fit of force constants to given forces (16 atoms, 450 three-phonon q-points): 13 min on 16 vCPUs (Intel Xeon).", "Together these used 6.9 vCPU-hours and 29 s of an H100."]}}